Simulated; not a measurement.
{"formula": "MnIr4", "space_group": "I4/m", "property": "surface energy and work function", "of": {"face": "(1 2 1)", "termination": "MnIr4, with MnIr4 at 2.21 Å beneath it as cut"}, "method": {"name": "r²SCAN on a slab", "program": "dft", "known_error": "In our r²SCAN tests on four faces of Fe and Ni, work functions were 0.25 to 1.0 eV too low, and Fe's mean surface energy matched measurement; other magnets' are untested."}, "notes": ["Those differ slightly, which adds to the error of any difference between the runs, and can by itself fail a check.", "The slab was started in the crystal's magnetic order, and no other was tried at the face.", "The surface stress is rough: in our test on one face of a metal, it went from 0.8 to 1.9 N/m with the mesh and the thickness.", "The moments are sizes, for each element's outermost atoms, however deep those lie. Each is within a sphere whose radius is about 0.4 of its atom's shortest bond, so a change in that bond at the face changes the value by that alone.", "The cut breaks 28.4 Ir–Ir (2.69 to 2.72 Å) and 18.9 Mn–Ir (2.69 to 2.72 Å) bonds per nm², for the two new faces together.", "The slab is bare and stoichiometric. A learned potential (PET-OMat) chose its cut and starting positions, from which r²SCAN relaxed it. A reconstruction may have been missed, and no other thickness was tried.", "The values leave out spin–orbit coupling.", "The remaining notes are on the crystal's structure and ground state.", "A non-collinear magnetic order, of which none was calculated, may be lower.", "r²SCAN can give a metal moments that are too large, or that the real one lacks, and can choose the wrong order."], "structure": {"cell": {"a": 6.044, "c": 3.837}, "sites": [["Mn", "2a", 0, 0, 0], ["Ir", "8h", 0.1986, 0.3976, 0]], "relaxed_in": "r²SCAN", "starting_structure": "a calculated one, made by putting other elements into a structure from the Materials Project or the Crystallography Open Database and relaxing it with the learned potential PET-OMat", "slab": {"atoms": 50, "thickness_A": 11.0, "surface_cell": {"a": 7.16, "b": 9.37, "gamma": 71.0}}}, "values": {"surface_energy_J_per_m2": 2.31, "work_function_eV": 5.2, "tensile_surface_stress_averaged_over_directions_N_per_m": 3.5, "outer_atoms_move_out_from_slab_middle_A": {"Ir": -0.07, "Mn": 0.14}, "moment_within_spheres_of_topmost_atoms_μB": {"Mn": 4.0}, "their_moment_within_spheres_in_the_crystal_μB": {"Mn": 3.54}}, "ground_state": {"method": "r²SCAN", "program": "dft", "energy_above_hull_meV_per_atom": 17, "magnetic_order": "antiferromagnetic"}, "run_times": {"this_property": ["The learned potential PET-OMat, first guess at the structure, which DFT may not use (10 atoms): 12 s on 4 vCPUs (Intel Xeon).", "The learned potential PET-OMat, screening and relaxations of candidate slabs, 3 runs (at most 96 atoms): from 48 s (1 face) to 81 s (15 faces) on 16 vCPUs, summing to 3.3 min.", "r²SCAN relaxation in a fixed cell (50 atoms, 24 k-points, spin-polarised, cell with vacuum, 5 steps): 91 s on 16 vCPUs (AMD EPYC).", "r²SCAN single point (50 atoms, 48 k-points, spin-polarised, cell with vacuum): 6.2 min on 32 vCPUs (Intel Xeon).", "r²SCAN single point, 2 runs (10 atoms, spin-polarised): 32 s (1,440 k-points) and 35 s (1,512 k-points) on 16 vCPUs (AMD EPYC).", "r²SCAN relaxation in a fixed cell, 4 runs (spin-polarised, cell with vacuum): from 82 s (30 atoms, 50 k-points, 5 steps) to 9.7 min (80 atoms, 18 k-points, 6 steps) on 16 vCPUs (AMD EPYC), summing to 20 min.", "r²SCAN single point, 7 runs (spin-polarised): from 38 s (10 atoms, 1,680 k-points) to 10 min (80 atoms, 36 k-points, cell with vacuum) on 16 vCPUs (AMD EPYC), summing to 23 min.", "Together these used 16 vCPU-hours.", "These runs were for 5 cuts of its faces together."]}}